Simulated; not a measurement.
{"formula": "Cu10Te4S13", "space_group": "Cm", "property": "point defect", "of": {"defect": "P on S's site", "site": ["S", "2a", 0.7419, 0, 0.7711]}, "method": {"name": "HSE06 supercell at one k-point, with the atoms held where r²SCAN left them after a search in PBEsol, and corrected for its size", "program": "VASP 6.6.1, with our DFT code for the band gap and the permittivities, our DFT code for the step to the valence-band top, and pydefect 0.10.1 for the correction", "known_error": "Only two deep acceptors' levels were checked, which were 0.06 and 0.13 eV deeper than measured. Any check of this hybrid's levels against measurement, here or in the notes, used r²SCAN's step from the supercell's highest filled level to the valence-band top. None was repeated with the hybrid's own step, which is used here. That step is calculated in our DFT code, and is taken to be the same in VASP."}, "notes": ["Only the nearest neighbours are listed, so longer bonds may be left out.", "The remaining notes are on the crystal's structure and ground state.", "r²SCAN puts Cu's and Ag's filled d levels too high, so such a compound's gap is typically 0.6 to 1.1 eV too narrow, and can close."], "caution": "Some of these results are doubtful; see the notes after them.", "values": {"host_band_gap_eV": 1.25, "stable_charges": [0, -1], "transition_levels": [{"charges": "0/-1", "above_valence_band_eV": null, "below_conduction_band_eV": null}]}, "structure": {"cell": {"a": 10.142, "b": 14.619, "c": 8.914, "beta": 124.49}, "sites": [["Cu", "2a", 0, 0, 0], ["Cu", "2a", 0.4311, 0, 0.9897], ["Cu", "4b", 0.0952, 0.3742, 0.7456], ["Cu", "4b", 0.2147, 0.2545, 0.4976], ["Cu", "4b", 0.3305, 0.1098, 0.2265], ["Cu", "4b", 0.3356, 0.3747, 0.2451], ["Te", "2a", 0.2112, 0, 0.5283], ["Te", "2a", 0.6991, 0, 0.4696], ["Te", "4b", 0.4698, 0.2646, 0.9831], ["S", "2a", 0.2286, 0, 0.02], ["S", "2a", 0.7419, 0, 0.7711], ["S", "2a", 0.9631, 0, 0.2229], ["S", "4b", 0.0781, 0.3867, 0.9921], ["S", "4b", 0.1995, 0.2363, 0.7438], ["S", "4b", 0.3419, 0.1263, 0.4807], ["S", "4b", 0.3693, 0.3747, 0.5203], ["S", "4b", 0.453, 0.2401, 0.2453]], "relaxed_in": "r²SCAN", "starting_structure": "a calculated one from the Open Quantum Materials Database"}, "ground_state": {"method": "r²SCAN", "program": "our DFT code", "energy_above_hull_meV_per_atom": 19, "magnetic_order": "none"}, "notes_on_the_results": {"notes": ["Charges from +1 to −1 were calculated, in a supercell of 54 atoms whose images lie 10.1 Å apart. There, at one mean-value k-point, away from Γ, VASP relaxed eleven defect structures with PBEsol, and then, with r²SCAN, the best at each charge that the defect held. A relaxation stops, often at its first step in the second functional, once it is predicted to gain under 4 meV more in the first or 8 meV in the second, and that gain is counted. One that runs out of steps may have up to 50 meV left. The size correction (after Kumagai and Oba) uses a static permittivity of 12.5 to 13.7 by axis. Of three sites it is on the one that is lowest at a charge of −1, by 0.10 and 0.37 eV in PBEsol. Its other charges were started only there, and on another site its levels may differ. Of the eight sites that S has, only three were calculated.", "VASP then ran HSE06 on three of the defect's structures and on the perfect cell, with the atoms held. Those are the states that were stable in r²SCAN or might become so, and the hybrid hasn't tested any other charge. The valence-band top is the perfect cell's highest level, moved by HSE06's own step from its k-point to the true top, and the gap of 1.2 eV is HSE06's by our DFT code. These values leave out spin–orbit coupling, which narrows the ground state's gap by 0.02 eV. The step from the perfect cell's highest filled level to the valence-band top is 0.29 eV, by two HSE06 runs in our DFT code on r²SCAN's structures: the perfect supercell at its one k-point, and the crystal's own cell on a k-mesh. Having only one k-point shifts that level, usually downwards through the exact exchange, and counting the step from it cancels that error.", "A carrier that is widely spread in r²SCAN isn't shown to be localised in the hybrid. In so small a cell its exchange with itself and the size correction then make its level too deep, so that isn't settled. In our tests such acceptors came out 0.15 to 0.35 eV deeper than measured.", "As the Fermi level rises through the gap, the defect's charge goes from 0 to −1. (0/−1) isn't settled, and came out 0.42 eV above the valence-band top and 0.83 eV below the conduction-band bottom. No positive state was found to be stable in the gap (though the crossing (+1/0) lies only 0.18 eV inside the valence band).", "Counting from the valence-band top, the study from r²SCAN's energies, in the same gap, has (0/−1) shallow, about 0.067 eV from the valence-band top by a hydrogen-like model. Not all of that study's levels are settled.", "At a charge of −1, it has 3 Cu at 2.23 to 2.25 Å and 1 Te at 2.44 Å, where S had 3 Cu at 2.23 to 2.29 Å and 1 Te at 2.47 Å. At a charge of 0, with one unpaired electron and 60% of the atoms' spin on one P and two Cu, it has 3 Cu at 2.21 to 2.25 Å and 1 Te at 2.48 Å, where S had 3 Cu at 2.23 to 2.29 Å and 1 Te at 2.47 Å."]}, "run_times": {"this_property": ["Our DFT code, HSE06 single point with band energies (27 atoms, 3×3×3 k-mesh, bands at 5 k-points): 6.3 min on 32 vCPUs (AMD EPYC).", "Our DFT code, r²SCAN single point with band energies (27 atoms, 32 k-points, bands at 4 k-points): 13 s on 16 vCPUs (AMD EPYC).", "Our DFT code, r²SCAN DFPT Γ-point phonons, permittivity and Born charges with their ground state (27 atoms, 45 k-points, 135-point k-mesh for the density and further k-points of its own for the field's response): 14 min on 16 vCPUs (AMD EPYC).", "pydefect, finite-size charge corrections, 12 runs: 2 to 3 s each on 4 vCPUs (AMD EPYC), summing to 28 s.", "Our DFT code, HSE06 single point of the perfect supercell for the step to the valence-band top (54 atoms, 1 k-point): 37 s on 16 vCPUs (Intel Xeon).", "Our DFT code, HSE06 single point with band edges for the step to the valence-band top (27 atoms, 64 k-points): 2.9 min on 16 vCPUs (Intel Xeon).", "Its runs, timed or not, include those on the perfect crystal, and the semilocal search for the defect's structures."]}}